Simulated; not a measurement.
{"formula": "Sr2GdCu2RuO8", "space_group": "P4/mbm", "property": "Mössbauer parameters", "of": {"nucleus": "155Gd"}, "method": {"name": "r²SCAN", "program": "dft", "known_error": "In our tests its isomer shifts missed 17 measured ones by 0.02 mm/s on average, of a range of 0.7."}, "notes": ["The parameters are for atoms at rest. Velocities are for the γ ray of 86.5 keV. They are calculated without the U, on the structure and in the magnetic order that r²SCAN+U gave. The coupling is eQVzz, for the ground level's tabulated quadrupole moment Q of +1270 mb (Stone, IAEA, INDC(NDS)-0833, 2021).", "The isomer shift is against a source in SmPd₃, from the density at the nucleus by a straight line that is fitted to the measured shifts of 17 sites. Thirteen of those sites are in closely related silicides, and none is in an oxide. In our tests on three metals, Vzz was 0.4 to 1.6 times the measured one.", "Spin–orbit coupling is left out, which can move the gradients at and beside Gd. In our tests it moved some heavy elements' by next to nothing, and Bi's in Bi₂Se₃ by over half.", "The gradients are those of the magnetic state, whose order, uneven filling of the orbitals or slight distortion can give a site a gradient or an asymmetry that the structure's symmetry forbids.", "The remaining notes are on the crystal's structure and ground state.", "r²SCAN+U can choose the wrong magnetic order, or give one to a crystal that really has none."], "caution": "The crystal's structure or ground state is in some doubt; see the notes after the results.", "values": {"sites": {"Gd": {"isomer_shift_mm_per_s": 0.55, "quadrupole_coupling_mm_per_s": -3.03, "Vzz_1e21_V_per_m2": -6.87, "asymmetry": 0.21, "Vzz_axis": "along c"}}}, "structure": {"cell": {"a": 5.419, "c": 11.597}, "sites": [["Sr", "4f", 0, 0.5, 0.1945], ["Gd", "2c", 0, 0.5, 0.5], ["Cu", "4e", 0, 0, 0.3578], ["Ru", "2a", 0, 0, 0], ["O", "4e", 0, 0, 0.1662], ["O", "4g", 0.1902, 0.6902, 0], ["O", "8k", 0.2507, 0.7507, 0.3723]], "relaxed_in": "r²SCAN+U (U = 3 eV on Cu)", "starting_structure": "a calculated one from the Materials Project"}, "ground_state": {"method": "r²SCAN+U", "program": "dft", "energy_above_hull_meV_per_atom": 15, "magnetic_order": "antiferromagnetic", "kind_of_order_is_decided_in_this_method": false}, "notes_on_the_results": {"notes": ["No hyperfine field is given, since in our tests at Eu and Gd its contact part was 3 to 8 times the whole measured field.", "The remaining notes are on the crystal's structure and ground state.", "Learned potentials relaxed some other structures of this formula and put them higher, and DFT didn't calculate them, so one may still be lower.", "The magnetic order is undecided, since the lowest states are too close to rank with confidence.", "The electrons with a U may settle in several states, and this is the lowest that a search found in this cell.", "The crystal comes out as a metal with its U, which suits insulators: a U favours moments, and an order of charges or orbitals that would open a gap can be missed.", "The ground state leaves out spin–orbit coupling, which is strong on Ru, and can change or remove the moments, and with them the order and any gap."]}, "run_times": {"this_property": ["r²SCAN single point, 2 runs (28 atoms, spin-polarised): 2.2 min (32 k-points) and 15 min (294 k-points) on 16 vCPUs (AMD EPYC).", "r²SCAN single point with electric field gradients, 2 runs (28 atoms, spin-polarised): 6.3 min (192 k-points) and 8.5 min (294 k-points) on 16 vCPUs (AMD EPYC).", "Together these used 8.6 vCPU-hours."]}}